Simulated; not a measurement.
{"formula": "EuO", "space_group": "Fm-3m", "property": "the electronic and static permittivities, Born charges and optical vibrations at Γ", "method": {"name": "the dielectric response, starting from the crystal as relaxed in PBE0", "program": "our DFT code", "as_run": ["Our DFT code calculated the response to a field and the vibrations at Γ by perturbation theory in PBE0, for the relaxed crystal, in its magnetic order."], "in_general": "Perturbation theory gives the electronic permittivity and, except in most magnets, the Born charges. Where it can't take the ground state's functional, another stands in. Harmonic vibrations give the ions' part. Against measurements, r²SCAN's electronic permittivity was typically 5% off (HSE06's 2%), at worst 31% high or 66% low, and the top frequency 3%. Across 120 crystals, r²SCAN's static permittivity was typically 4% off below 20, and 21% above. Our DFT code gives the electrons' response and force constants. A repeat uses VASP. Our own scripts take slopes where runs give only forces or Berry phases, impose symmetry and sum rules, find the modes, and apply Gonze and Lee's formulas."}, "caution": "Some of these results are doubtful; see the notes after them.", "structure": {"cell": {"a": 5.124}, "sites": [["Eu", "4a", 0, 0, 0], ["O", "4b", 0.5, 0.5, 0.5]], "relaxed_in": "PBE0", "starting_structure": "a measured one from the Crystallography Open Database"}, "values": {"electronic_permittivity": null, "static_permittivity": null, "refractive_index": null, "birefringence": null, "lowest_optical_vibration_at_Γ_in_cm⁻¹": null, "highest_vibration_at_Γ_without_the_longitudinal_shift_in_cm⁻¹": null, "highest_vibration_at_Γ_with_the_longitudinal_shift_in_cm⁻¹": null}, "notes_on_the_results": {"notes": ["Our DFT code calculated the response to a field and the vibrations at Γ by perturbation theory in PBE0, for the relaxed crystal, in its magnetic order.", "This tool's values are printed only as calculated, and are too unsure to count as results. The response to a field didn't converge with the k-points of our usual mesh, nor with those of a finer one.", "Electronic permittivity ε∞, with the ions held: 7.10. Well below the gap and above the vibrations, the mean gives a refractive index of 2.665.", "Born charges in e, as means over directions: Eu +2.94, O −2.94.", "Static permittivity, with the ions free and the cell held: 44.2. The ions' part comes from the vibration at 153 cm⁻¹, whose kinetic energy is 90% O.", "Optical vibrations at Γ, without the longitudinal shift, in cm⁻¹: 153* (×3). Those marked * are infrared-active. With the field that a long polar wave brings, the highest frequency in any direction is 383 cm⁻¹."], "on_the_method": {"caveats": ["This tool's values are printed only as calculated, and are too unsure to count as results."]}}, "run_times": {"this_calculation": ["Our DFT code, PBE0 DFPT Γ-point phonons with their ground state (2 atoms, 10×10×10 k-mesh, spin-polarised): 3.8 min on 32 vCPUs (AMD EPYC).", "Our DFT code, PBE0 single point (2 atoms, 6×6×6 k-mesh, spin-polarised): 32 s on 16 vCPUs (Intel Xeon).", "Our DFT code, PBE0 DFPT permittivity and Born charges with their ground state (2 atoms, 6×6×6 k-mesh, spin-polarised): 22 s on 16 vCPUs (AMD EPYC).", "Our DFT code, PBE0 DFPT permittivity and Born charges with their ground state (2 atoms, 10×10×10 k-mesh, spin-polarised): 57 s on 32 vCPUs (AMD EPYC).", "Together these used 2.8 vCPU-hours."]}}